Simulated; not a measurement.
{"formula": "RbKRu2S4", "space_group": "C2", "property": "effective masses", "method": {"name": "r²SCAN+rVV10 without spin–orbit coupling or phonons, as the bare bands' conductivity masses, averaged over each edge's carriers at 300 K", "program": "The DFT code and BoltzTraP2 26.3.1", "known_error": "Our tests don't cover masses that fail their checks, or that are from a gap under 0.1 eV."}, "notes": ["The remaining notes are on the crystal's structure and ground state.", "r²SCAN+rVV10 can choose the wrong magnetic order, or give one to a crystal that really has none."], "caution": "Some of these results are doubtful; see the notes after them.", "structure": {"cell": {"a": 7.046, "b": 11.201, "c": 5.419, "beta": 112.95}, "sites": [["Rb", "2a", 0, 0, 0], ["K", "2b", 0, 0.2837, 0.5], ["Ru", "2a", 0, 0.6433, 0], ["Ru", "2b", 0, 0.6435, 0.5], ["S", "4c", 0.1973, 0.5304, 0.3513], ["S", "4c", 0.201, 0.7549, 0.8529]], "relaxed_in": "r²SCAN+rVV10", "starting_structure": "a calculated one from the Open Quantum Materials Database"}, "values": {"electron_mass_mₑ": null, "hole_mass_mₑ": null}, "ground_state": {"method": "r²SCAN+rVV10", "program": "dft", "energy_above_hull_meV_per_atom": 122, "magnetic_order": "ferrimagnetic"}, "notes_on_the_results": {"notes": ["Carrier masses, by BoltzTraP2 on the DFT code's bands in r²SCAN+rVV10 without spin–orbit coupling, whose gap is 0.07 eV. They are averaged over the carriers in all of a band edge's valleys at 300 K, with one relaxation time. Below, k is in the reciprocal axes of the conventional cell. The figures in these notes are only a guide, and aren't given as values.", "Electrons, whose edge lies at a point near k = (0.1, 0.5, −0.28): 0.97 mₑ at 8° from a, 4.03 along b and 5.77 at 8° from the normal to the ab plane, with a harmonic mean of 2.07. Their density-of-states mass, that of one band with both spins which would hold as many carriers as all their valleys do, is 7.19 mₑ. At the edge's own wavevector, the next band of its spin lies 1.14 eV higher. Among the states within 0.1 eV of the edge, that vertical distance falls to about 0.60 eV. The other spin's edge lies at about the same level.", "Holes, whose edge lies at a point near k = (0.25, 0, −0.53): 0.77 mₑ at 9° from the normal to the bc plane, 1.82 at 9° from c and 2.05 along b, with a harmonic mean of 1.29. Their density-of-states mass, that of one band with both spins which would hold as many carriers as all their valleys do, is 2.00 mₑ. At the edge's own wavevector, the next band of its spin lies 0.60 eV lower. Among the states within 0.1 eV of the edge, that vertical distance falls to about 0.36 eV. The other spin's edge lies about 0.01 eV lower.", "With a gap under 0.1 eV the masses are unsure, since a slight error in the levels could close it, or change a light mass greatly.", "The remaining notes are on the crystal's structure and ground state.", "Its opposed Ru moments are equal, as in an antiferromagnet, and it counts as ferrimagnetic only because no symmetry relates their sites.", "Calculated moments can open a gap as narrow as this crystal's in one that is really a metal, as r²SCAN's do in TaSe₂, though a real gap may also be wider.", "The ground state leaves out spin–orbit coupling, which is strong on Ru, and can change or remove the moments, and with them the order and any gap."]}, "run_times": {"this_property": ["r²SCAN+rVV10 single point with band energies, 6 runs (8 atoms, 480 k-points, spin-polarised): from 41 s (bands at 89 k-points) to 1.7 min (bands at 320 k-points) on 16 vCPUs (Intel Xeon), summing to 6.6 min.", "BoltzTraP2, band interpolation and Boltzmann transport (8 atoms, 8 bands, 586 irreducible k-points): 8 s on 4 vCPUs (AMD EPYC).", "Together these used 1.8 vCPU-hours."]}}